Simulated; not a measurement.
{"formula": "Tl6BrCl5", "space_group": "C2/m", "property": "orbital make-up of the electronic states", "method": {"name": "r²SCAN+rVV10, with Löwdin's projections of the states", "program": "our DFT code", "known_error": "In our tests on 61 crystals, our DFT code and VASP agreed within 0.05 eV on a centre and 1 point on a share nine times in ten, but another choice of orbitals often changes a share by 10 to 60% of itself, and typically moves a centre by 0.1 eV, or by 0.3 for an early metal's d and 0.7 for a metal's p."}, "notes": ["Our DFT code projects the states on free atoms' orbitals, made orthogonal by Löwdin's method, and our own script averages over energy, so counts and shares are approximate.", "A shell's centre is the mean energy of the middle 80% of its filled states, over all its element's atoms, and its marks are the means around their 10% and 90% points. Its count includes its share of the bonds, so a formally empty shell has one too.", "Energies are from the valence-band top, and states are counted down to −17 eV. A shell may have gaps between its marks, so its centre is a mean and needn't be a level. Weight in a distant band can pull a mark far out, and the centre too.", "The shares of the highest filled and the lowest empty state are means over any states that are degenerate with them. Those within 0.3 eV can differ, since a flatter band nearby can outweigh that state.", "The rest of the states lies in shells that aren't named, such as most elements' outer s, or in no orbital, as between the atoms.", "These states are calculated without spin–orbit coupling, which would split Br 4p and Tl 6p.", "The remaining notes are on the crystal's structure and ground state.", "Without spin–orbit coupling, the gap in r²SCAN+rVV10 of a halide of Tl or Pb is typically about 10% too narrow.", "With spin–orbit coupling a gap in r²SCAN+rVV10 is usually too narrow, so it needn't be nearer the real one than the gap without."], "values": {"filled_shells": {"Tl 6s": {"electrons_per_atom": 1.9, "centre_eV": -3.69, "lower_mark_eV": -5.1, "upper_mark_eV": -0.7}, "Tl 6p": {"electrons_per_atom": 0.8, "centre_eV": null, "lower_mark_eV": null, "upper_mark_eV": -1.6}, "Br 4p": {"electrons_per_atom": 5.3, "centre_eV": -1.96, "lower_mark_eV": -3.9, "upper_mark_eV": -0.7}, "Cl 3p": {"electrons_per_atom": 5.4, "centre_eV": -2.32, "lower_mark_eV": -4.1, "upper_mark_eV": -1.0}}, "shares_within_0.3_eV_of_the_valence_band_top_percent": {"Cl 3p": 47, "Tl 6s": 37, "Br 4p": 13, "Tl 6p": 3, "the rest": 1}, "shares_within_0.3_eV_of_the_conduction_band_bottom_percent": {"Tl 6p": 82, "Cl 3p": 2, "Tl 6s": 1, "the rest": 15}, "shares_of_the_highest_filled_state_percent": {"Cl 3p": 47, "Tl 6s": 39, "Br 4p": 14}, "shares_of_the_lowest_empty_state_percent": {"Tl 6p": 84, "the rest": 15}}, "structure": {"cell": {"a": 7.804, "b": 13.665, "c": 7.838, "beta": 109.86}, "sites": [["Tl", "4i", 0.2609, 0, 0.7507], ["Tl", "8j", 0.2425, 0.3292, 0.7432], ["Br", "2a", 0, 0, 0], ["Cl", "2d", 0, 0.5, 0.5], ["Cl", "4g", 0, 0.3278, 0], ["Cl", "4h", 0, 0.1583, 0.5]], "relaxed_in": "r²SCAN+rVV10", "starting_structure": "a calculated one from the Alexandria database"}, "ground_state": {"method": "r²SCAN+rVV10", "program": "our DFT code", "energy_above_hull_meV_per_atom": 39, "magnetic_order": "none"}, "notes_on_the_results": {"notes": ["Part of Tl 6p lies far down, among the s bands, which pull its lower mark down to −14.6 eV, and can pull its centre too, which comes out at −4.69 eV, so neither is given as a value."]}, "run_times": {"this_property": ["Our DFT code, r²SCAN+rVV10 single point with density of states (12 atoms, 4×4×4 k-mesh, 648-point k-mesh for the density of states): 28 s on 16 vCPUs (AMD EPYC)."]}}